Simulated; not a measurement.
{"formula": "YCuO2", "space_group": "P6_3/mmc", "property": "point defect", "of": {"defect": "interstitial O"}, "method": {"name": "HSE06 supercell at one k-point, with the atoms held where r²SCAN left them after a search in PBEsol, and corrected for its size", "program": "VASP 6.6.1, with our DFT code for the band gap and the permittivities, and pydefect 0.10.1 for the correction", "known_error": "This sort of defect wasn't checked systematically, but donors' levels deeper than 0.1 eV were 0.3 eV from measured ones on average, and anion vacancies' 0.5 eV."}, "notes": ["Charges from +2 to −2 were calculated, in a supercell of 72 atoms whose images lie 10.6 Å apart. There, at one mean-value k-point, away from Γ, VASP relaxed 17 defect structures with PBEsol, and then, with r²SCAN, the best at each charge that the defect held. A relaxation stops, often at its first step in the second functional, once it is predicted to gain under 4 meV more in the first or 8 meV in the second, and that gain is counted. One that runs out of steps may have up to 50 meV left. The size correction (after Kumagai and Oba) uses a static permittivity of 7.7 to 11.6 by axis.", "Each charge's spin was chosen in PBEsol, at a k-point that splits degenerate levels, so a higher one may be the true one. Only its likeliest places were calculated, so a lower one may have been missed. Only the nearest neighbours are listed, so longer bonds may be left out.", "The remaining notes are on the crystal's structure and ground state.", "r²SCAN binds monovalent Cu in oxides too weakly against divalent Cu and the metal, by about 0.1 eV for each Cu atom in our test against measurement. So it makes Cu₂O unstable against CuO and Cu, though the real one is stable.", "r²SCAN puts Cu's and Ag's filled d levels too high, so such a compound's gap is typically 0.8 to 1.5 eV too narrow, and can close."], "caution": "Some of these results are doubtful; see the notes after them.", "structure": {"cell": {"a": 3.533, "c": 11.329}, "sites": [["Y", "2a", 0, 0, 0], ["Cu", "2c", "1/3", "2/3", 0.25], ["O", "4f", "1/3", "2/3", 0.0904]], "relaxed_in": "r²SCAN", "starting_structure": "a calculated one from the Materials Project"}, "values": {"host_band_gap_eV": 3.95, "stable_charges": null, "transition_levels": [{"charges": "+1/0", "above_valence_band_eV": null, "below_conduction_band_eV": null}, {"charges": "0/-1", "above_valence_band_eV": 1.72, "below_conduction_band_eV": 2.23}, {"charges": "-1/-2", "above_valence_band_eV": 2.32, "below_conduction_band_eV": 1.63}]}, "ground_state": {"method": "r²SCAN", "program": "our DFT code", "energy_above_hull_meV_per_atom": 20, "magnetic_order": "none"}, "notes_on_the_results": {"notes": ["VASP then ran HSE06 on five of the defect's structures and on the perfect cell, with the atoms held. Those are the states that were stable in r²SCAN or might become so, and the hybrid hasn't tested any other charge. The valence-band top is the perfect cell's highest level, moved by r²SCAN's step from its k-point to the true top, and the gap of 3.9 eV is HSE06's by our DFT code.", "The study in r²SCAN has these doubts. At a charge of +1, but for the move of the valence-band top to HSE06's, holes are bound hardly more deeply than in the perfect crystal, if at all, and may lie on the host. So that charge isn't counted. Whether a charge more positive than 0 is stable isn't known, since that turns on an energy that this method can't give. The hybrid ran only on its structures, so a level beside a charge of +1 isn't settled here either.", "As the Fermi level rises through the gap, the defect's charge seems to go from +1 to 0, then −1, then −2. (+1/0) isn't settled, and came out 0.85 eV above the valence-band top and 3.10 eV below the conduction-band bottom. (0/−1) lies 1.72 eV above the valence-band top and 2.23 eV below the conduction-band bottom. (−1/−2) lies 2.32 eV above the valence-band top and 1.63 eV below the conduction-band bottom.", "Counting from the valence-band top, the study from r²SCAN's energies, in the same gap, has (+1/0) at 0.62 eV; (0/−1) at 1.77 eV; (−1/−2) at 2.45 eV. Not all of that study's levels are settled.", "At a charge of −2, it has 3 Cu at 2.19 Å and 2 Y at 2.29 Å. At a charge of −1, with one unpaired electron and 76% of the atoms' spin on one Cu and one O, it has 3 Cu at 1.92 to 2.29 Å and 2 Y at 2.40 Å. At a charge of 0, with two unpaired electrons and 85% of the atoms' spin on three Cu and one O, it has 3 Cu at 2.00 Å and 2 Y at 2.58 Å. At a charge of +1, with one unpaired electron and 81% of the atoms' spin on three Cu, it has 3 Cu at 1.95 to 1.97 Å and 2 Y at 2.65 Å.", "HSE06 often makes so wide a gap too narrow, by a few tenths of an eV or, in the widest, by over 2 eV, so levels may lie further from one edge or both than is given, and one just inside the true gap may be missed."]}, "run_times": {"this_property": ["Our DFT code, r²SCAN single point (8 atoms, 98 k-points): 5 s on 4 vCPUs (Intel Xeon 6975P-C).", "Our DFT code, HSE06 single point with band energies (8 atoms, 98 k-points, bands at 2 k-points): 18 s on 16 vCPUs (AMD EPYC).", "Our DFT code, r²SCAN single point with band energies (8 atoms, 192 k-points, bands at 4 k-points): 6 s on 4 vCPUs (AMD EPYC).", "Our DFT code, r²SCAN DFPT Γ-point phonons, permittivity and Born charges with their ground state (8 atoms, 98 k-points, further k-points of its own for the field's response): 65 s on 4 vCPUs (Intel Xeon Platinum 8259CL).", "pydefect, finite-size charge corrections, 24 runs: 2 to 5 s each on 4 vCPUs (AMD EPYC), summing to 74 s.", "Its runs, timed or not, include those on the perfect crystal, and the semilocal search for the defect's structures."]}}